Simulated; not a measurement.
{"property": "XPS core-level shifts at a defect", "host": "hexagonal La₂O₃", "formula": "La2O3", "space_group": "P-3m1", "defect": "C on a site of O", "symbol": "C_O(-2)", "charge": -2, "series": ["Core-level shifts of C in hexagonal La₂O₃", "Core-level shifts of the host's atoms around a guest on a site of O in hexagonal La₂O₃"], "method": "Every value is calculated by DFT, and not measured, in the plane-wave PAW program VASP 6.6.1. The cell has 120 sites, on a lattice from r²SCAN in our DFT code, with one mean-value k-point, a cutoff of 410 eV and the PAW files C, La and O. The start is the lowest state of this charge in an earlier search of many sites, shapes and spins, in r²SCAN and HSE06. Its relaxation is in the meta-GGA r²SCAN, as a closed shell. That state's bonds, charges and core levels are used to choose at most three atoms, within 5.5 Å of the defect. On that structure, r²SCAN, the screened hybrid HSE06 and the GGA PBEsol give each one's binding energy as the difference of two total energies (ΔSCF), without and with a whole core hole. Its electron leaves the cell, the valence electrons relax, and the atoms and the other core electrons are held. The hole has no spin, and there is no spin–orbit coupling. Such an energy holds a constant of the PAW file, so only its shift is given, from a reference in the same supercell. Our own code aligns each cell with the perfect one by its far atoms' core levels, and takes out the potential of a charged defect's images, as Kumagai and Oba's point charges (Phys. Rev. B 89, 195205) in the crystal's calculated static permittivity. Bader charges are from critic2, with the smooth valence density summed in the whole density's basins, so they can differ from all-electron ones. The warm-ups start from neutral atoms' density, which in a charged cell draws a harmless warning from VASP's mixer (BRMIX).", "definitions": "A positive shift is to a higher binding energy. It's that between two peaks of one sample, with one Fermi level, in the limit of few defects. A defect that moves the Fermi level also moves all the peaks together, which isn't counted. A charged defect's own potential is counted, with no screening by free carriers or by a nearby defect of the other sign. The initial-state part is from the Kohn–Sham core level in the ground state, and the screening part is the rest, which is negative where the electrons screen the hole better than at the reference. The final state is the one that an SCF with a closed shell reached, and there are no satellites, widths or intensities. Few atoms lie beside a dilute defect, so a shift doesn't show that its peak could be seen. A small v is a vacancy.", "lab_check": "This method missed its lab check, whose mark was a mean miss of 25%. On 36 shifts of a host's atom with one or two known bonds changed, r²SCAN's mean miss was 0.63 eV, or 56% of the measured shifts' mean size (59% in HSE06 and 52% in PBEsol). Of the 34 that were measured at 0.3 eV or more, it gave 33 the right sign and 1 almost no shift, but it gave the smaller shift of Si–H in silicon the wrong sign. All are lines of O, C, Si, Ge or As, so no metal's line was checked, and none was measured at a lone defect in a bulk crystal. They are of the same bond at a surface, at an interface or in a film, where its strain, screening and charge differ. Our shift was too large in 13 of the 14 where our defect was charged (mostly O–H), and too small in 15 of the 22 where it was neutral. On 6 shifts between two forms of a guest, mostly in heavily doped or implanted samples, r²SCAN's mean miss was 2.55 eV (89%), with every sign right. Most of that miss is from two shifts in SiO₂ between forms of opposite charge, which it made about 2.5 times too large.", "known_error": "In our tests in r²SCAN, a cell about twice as large moved 35 shifts at 16 charged defects by a mean 0.02 eV (1.5% of their mean size) and at most 0.08, and 12 shifts at 6 neutral ones by a mean 0.04 eV (6%) and at most 0.15, at a deep defect in silicon. A cutoff of 600 eV with harder PAW files for the light elements moved 20 shifts by a mean 0.01 eV (0.7%). Like atoms' core levels in the perfect cells differ by up to 0.04 eV, and mostly by under 0.01, so a shift of under 0.1 eV means little. Searching 61 defects again, with three times the random moves, found a lower state at 7 of their 183 stable charges (4%).", "notes": ["A list of an atom's neighbours stops at twelve or fourteen, and may skip mere contacts, so more atoms can lie within its range of lengths."], "lines": [{"line": "C 1s", "atom": "C1", "which": "the defect's own C", "neighbours_in_r²SCAN": "6 La at 2.67 to 2.69 Å and 6 O at 3.24 to 3.25 Å", "Bader_charge_in_r²SCAN_e": -2.02, "against": "the line of C_La(+1) in the same crystal", "shift_eV": {"r²SCAN": -10.17, "HSE06": -10.37, "PBEsol": -9.26}, "agreement_between_methods": "The three methods agree on the sign. They span 1.11 eV, or 11% of their mean size.", "parts_in_r²SCAN_eV": {"initial_state": -7.92, "screening": -2.25}, "alignment_and_images_included_in_r²SCAN_eV": -0.17, "reference_sites_in_r²SCAN": [{"neighbours": "3 O at 1.30 to 1.31 Å", "Bader_charge_e": 2.25}]}, {"line": "O 1s", "atom": "O12", "which": "of the O at and around the defect, the one with the largest initial-state shift, which is on or near a site of its own, 3.2 Å from the nearest part of the defect", "neighbours_in_r²SCAN": "4 La at 2.33 to 2.39 Å", "Bader_charge_in_r²SCAN_e": -1.36, "against": "the line of O on the same kind of site in the perfect crystal", "shift_eV": {"r²SCAN": -0.34, "HSE06": -0.36, "PBEsol": -0.32}, "shift_from_the_mean_line_of_all_its_sites_eV": {"r²SCAN": -0.21, "HSE06": -0.23, "PBEsol": -0.19}, "agreement_between_methods": "The three methods agree on the sign. They span 0.04 eV, or 12% of their mean size.", "parts_in_r²SCAN_eV": {"initial_state": -0.29, "screening": -0.05}, "alignment_and_images_included_in_r²SCAN_eV": -0.21, "reference_sites_in_r²SCAN": [{"share": 0.33, "neighbours": "6 La at 2.73 Å", "Bader_charge_e": -1.44, "shift_from_the_mean_eV": -0.26}, {"is_this_atom's": true, "share": 0.67, "neighbours": "4 La at 2.37 to 2.45 Å", "Bader_charge_e": -1.36, "shift_from_the_mean_eV": 0.13}]}], "structure_in_r²SCAN": {"shape": "One C lies on a 6-fold site of O, with 6 La at 2.67 to 2.69 Å and 6 O at 3.24 to 3.25 Å. The site of O that holds C is of kind 1 of 2, which has 6 La at 2.73 Å in the perfect crystal.", "largest_force_eV_per_Å": 0.02, "nearest_and_most_shifted_atoms": {"columns": "atom, x, y and z (Å from the defect's middle), Bader charge (e), and initial-state shift (eV; C 1s, La 3d and O 1s) from its own site in the perfect crystal, or for one of the defect's own atoms from its reference", "rows": ["C1 0.000 0.000 0.000 -2.02 -7.92", "La2 1.910 -1.097 1.515 +1.98 -0.66", "La3 -1.911 -1.098 1.516 +1.98 -0.66", "La4 1.911 1.098 -1.517 +1.98 -0.65", "La5 -1.911 1.098 -1.518 +1.98 -0.65", "La6 0.000 2.218 1.514 +1.98 -0.64", "La7 0.000 -2.218 -1.515 +1.98 -0.65", "O8 -0.001 -2.327 2.256 -1.36 -0.29", "O9 0.000 2.328 -2.257 -1.36 -0.29", "O10 2.021 1.177 2.252 -1.36 -0.29", "O11 2.021 -1.176 -2.252 -1.36 -0.29", "O12 -2.022 1.177 2.251 -1.36 -0.29", "O13 -2.022 -1.176 -2.252 -1.36 -0.29", "O14 3.988 0.001 -0.001 -1.44 -0.21", "O15 -3.990 0.000 -0.001 -1.44 -0.21", "O16 1.986 -3.467 0.001 -1.44 -0.22"]}, "references": {"C_La(+1)": "One C lies 0.79 Å from a 7-fold site of La, with 3 O at 1.30 to 1.31 Å. One O lies between the sites, with 4 La at 2.31 to 2.55 Å, 1 C at 2.80 Å and 3 O at 2.84 to 2.85 Å. A 4-fold site of O is empty, 1.66 Å from the C and 1.14 Å from the O. Those two atoms are 2.80 Å apart. The empty site of O is of kind 2 of 2, which has 4 La at 2.37 to 2.45 Å in the perfect crystal."}, "primitive_cell_Å": ["3.9352 0.0000 0.0000", "-1.9676 3.4080 0.0000", "0.0000 0.0000 6.1270"], "supercell_matrix": [[2, 4, 0], [2, -2, 0], [-1, -2, -2]], "nearest_image_Å": 13.6}, "run_times": ["r²SCAN relaxation in VASP, with core levels and a triplet's single point, 2 runs (120 atoms): 2,648 to 3,765 s each on 16 vCPUs (AMD EPYC, Intel Xeon).", "r²SCAN relaxation of the perfect cell in VASP, with core levels (120 atoms): 1,021 s on 16 vCPUs (AMD EPYC).", "r²SCAN single points without a core hole and with each, in VASP, from a semilocal warm-up, 3 runs (120 atoms): 554 to 2,533 s each on 16 vCPUs (AMD EPYC, Intel Xeon).", "HSE06 single point without a core hole, in VASP, from a semilocal warm-up, 3 runs (120 atoms): 1,555 to 1,659 s each on 16 vCPUs (AMD EPYC, Intel Xeon).", "HSE06 single point with a core hole, in VASP, from a semilocal warm-up, 5 runs (120 atoms): 1,027 to 2,615 s each on 16 vCPUs (AMD EPYC, Intel Xeon).", "PBEsol single points without a core hole and with each, in VASP, from a semilocal warm-up, 3 runs (120 atoms): 373 to 1,007 s each on 16 vCPUs (AMD EPYC, Intel Xeon).", "PBEsol single point without a core hole, in VASP, from a semilocal warm-up (120 atoms): 292 s on 16 vCPUs (AMD EPYC).", "r²SCAN single point in VASP, and its Bader charges in critic2, 3 runs (120 atoms): 391 to 790 s each on 16 vCPUs (AMD EPYC)."]}